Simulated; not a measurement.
{"formula": "TiIr", "space_group": "P4/mmm", "property": "vacancy", "of": {"defect": "Ti vacancy", "charge": 0}, "method": {"name": "r²SCAN supercell, relaxed in a fixed cell", "program": "dft", "known_error": "In 25 pure metals the vacancy's energy was 0.3 eV from the measured one on average and up to 1.1 eV off; no alloy or metallic compound was checked, and of magnetic compounds only two oxides, whose O vacancies were 0.3 and 0.9 eV too high."}, "notes": ["Those differ slightly, which adds to the error of any difference between the runs, and can by itself fail a check.", "The values leave out spin–orbit coupling.", "The remaining notes are on the crystal's structure and ground state.", "A real form can lie above another if it is made at high pressure or temperature. DFT can also misrank two forms, as r²SCAN puts rutile above anatase, and hcp Co above bcc."], "values": {"formation_energy_with_its_atom_put_in_its_element_eV": null, "element_as": null, "change_of_net_moment_muB": null}, "structure": {"cell": {"a": 2.925, "c": 3.475}, "sites": [["Ti", "1a", 0, 0, 0], ["Ir", "1d", 0.5, 0.5, 0.5]], "relaxed_in": "r²SCAN", "starting_structure": "a measured one from the Crystallography Open Database"}, "ground_state": {"method": "r²SCAN", "program": "dft", "energy_above_hull_meV_per_atom": 24, "magnetic_order": "none"}, "notes_on_the_results": {"notes": ["Its energy isn't settled. The crystal itself has a lower form, into which the defect lets it relax. With the atom put back, the supercell of 48 atoms relaxes to 8 meV per atom under the crystal, or 0.37 eV in all. There Ir has moved furthest, by 0.20 Å, and to within 0.1 Å the space group is P-1. In a metal, so small a gain may come from the sampling of k-points. It changes the moments of atoms over 5.4 Å away by up to 0.6 μB, so either its own holes or electrons have settled far from it, or the whole supercell has turned magnetic. In a supercell of 48 atoms that repeats every 9.3 Å, the calculation gave 1.43 eV for the vacancy, against ω-Ti (space group P6/mmm, lower in r²SCAN than its usual form). The vacancy is set against the supercell relaxed without it, which lies 0.37 eV under the undistorted crystal. The cell's net moment changed by 2.55 μB. A lone vacancy's energy in this crystal may be very different, so nothing here counts as a value. A learned potential (PET-OMat) gave DFT its first guess.", "The remaining notes are on the crystal's structure and ground state.", "The crystal lies 24 meV per atom above another structure of this formula, one from OQMD in space group Cmmm."]}, "run_times": {"this_property": ["The learned potential PET-OMat, relaxations of a supercell with a vacancy (47 atoms, 1 defect position): 20 s on 16 vCPUs (AMD EPYC).", "r²SCAN relaxation in a fixed cell, 5 runs (3×3×3 k-mesh): from 53 s (47 atoms, 5 steps) to 2.0 min (47 atoms, spin-polarised, 6 steps) on 16 vCPUs (AMD EPYC), summing to 8.2 min.", "r²SCAN single point, 11 runs: from 52 s (47 atoms, 3×3×3 k-mesh, spin-polarised) to 6.7 min (47 atoms, 210 k-points, spin-polarised) on 16 vCPUs (AMD EPYC), summing to 22 min.", "r²SCAN single point, 2 runs (2 atoms): 9 s (648 k-points) and 43 s (5,040 k-points) on 4 vCPUs (AMD EPYC).", "r²SCAN single point (47 atoms, 3×3×3 k-mesh, spin-polarised): 5.7 min on 16 vCPUs (AMD EPYC).", "Together these used 9.6 vCPU-hours.", "Its runs, timed or not, include those on the perfect crystal, but not any shared ones behind its element's energy."]}}